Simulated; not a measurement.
{"molecule": "GaMe(OEt)", "what": "The cross section and rate for the ionisation of ethoxo(methyl)gallium by electrons, with its polarisability, in the gas", "formula": "C3H8GaO", "ligands": {"Me": "methyl", "OEt": "ethoxo"}, "about": "Each species is calculated as one molecule in vacuum, in its lowest form found. Molecules are chosen to fill series, and some have never been made.", "series": ["The ions of MMe(OEt), in the gas", "The ions of Ga(OEt)X, in the gas", "The ions of GaMeX, in the gas", "The ions of GaMeₙ(OEt), in the gas", "The ions of GaMe₂₋ₙ(OEt)ₙ, in the gas"], "method": {"structure": "The lowest form found of the neutral, a doublet, from starts that the learned potential OrbMol-v2 proposed. It was relaxed in ωB97X-D3(BJ), in PySCF.", "cross_section": "The binary-encounter-Bethe (BEB) model of Kim and Rudd (Phys. Rev. A 50, 3954), a formula with no fitted constant, on the binding and kinetic energies of Hartree–Fock orbitals from PySCF 2.15.1. Those are in def2-TZVP. The level with the largest share (99%) of the orbital that ωB97X-D3(BJ)'s ion lacks is moved to ωB97M-V's vertical ionisation energy, as is any that lies above that, and the others keep Hartree–Fock's energies, which are often too deep. The rates depend strongly on those levels, so they're rougher than the peak. It's the total over all the ions that a collision gives, but leaves out excitation followed by autoionisation. Orbitals of like energies are listed together. Atoms beyond Ne have that basis uncontracted, and SBKJC core potentials, after Huo and Kim (Chem. Phys. Lett. 319, 576). Ionisation from those cores is left out.", "on_G₀W₀'s_levels": "The same sum, on ωB97X-D3(BJ)'s orbitals in that basis, with their binding energies from PySCF's G₀W₀ (density-fitted, by analytic continuation), and with no level moved. Each estimates a band of the photoelectron spectrum, without spin–orbit coupling, though beyond about 20 eV a real band often breaks up into satellites. Levels that DFT puts deeper than 40 eV only keep DFT's energies, and are marked so. A level's make-up is Löwdin's, in the free atoms' orbitals. Each spin has levels of its own, which only roughly stand for the ion's multiplets.", "dipole_and_polarisability": "ωB97M-V without its VV10 term, in PySCF, with all electrons in x2c-TZVPPall and diffuse functions. The polarisability is the electronic part alone, from the dipole in small static fields."}, "checks_against_measurements": ["On 13 measured peak cross sections of main-group molecules (etchants, CO2 and halides of Si, Ga, Ge and Sn), BEB on Hartree–Fock's levels is off by a mean of 1.54 Å² (20.6%), and it misses the limits that were set beforehand (20% in values, 50% in their differences, and 85% of those with the right sign). Its mean signed error is -9.8%, and its largest is 3.71 Å². Its differences between related molecules are 38% off, and 10 of the 11 that are clearly not zero have the right sign. On those 13, BEB on G₀W₀'s levels is off by 22.7%, and misses the limits too. On 7 more (alcohols, oxides of nitrogen and C2H2), which are too few to judge, the two are off by 12.5% and 20.6%, or 16.1% and 19.5% with a rough value for SiMe4.", "The rates, and the cross sections away from the peak, aren't checked.", "On 240 measured photoelectron bands up to 20 eV, of 50 small closed-shell molecules with no metal (matched in order), G₀W₀ is off by a mean of 0.24 eV (1.6%) and at most 1.0 eV, which passes the limit of 3% that was set beforehand. On 58 measured first bands of closed shells, many with heavy atoms, G₀W₀ is off by a mean of 0.15 eV (1.3%) and at most 0.5 eV, which passes the limit of 3% that was set beforehand. Radicals' aren't checked.", "On 16 measured polarisabilities (of hydrides, halides, three metallocenes and OsO4), ωB97M-V is off by a mean of 0.31 Å³ (3.6%), which passes the limit of 6% that was set beforehand, as do its trends. It had no case like this one, so this counts as unchecked."], "vertical_ionisation_energy_eV": {"ωB97M-V": 7.55, "PBE0-D3(BJ)": 7.52, "r²SCAN-D4": 7.54, "B2GP-PLYP-D3(BJ)": 7.46, "CCSD(T)": 7.5}, "Hartree–Fock_orbitals_[binding_eV,kinetic_eV,electrons]": [[8.2, 28.5, 1, "moved to the ionisation energy"], [10.9, 42.3, 1], [11.4, 53.9, 2], [11.8, 44.6, 1], [12.1, 38.9, 1], [13.0, 35.6, 1], [13.9, 34.1, 2], [14.3, 32.8, 2], [14.9, 26.6, 4], [15.5, 38.8, 2], [16.7, 36.1, 2], [17.5, 34.9, 2], [22.2, 40.9, 2], [24.8, 36.0, 1], [25.3, 38.4, 1], [26.9, 43.3, 2], [31.7, 346.2, 10], [35.5, 84.6, 2], [122.9, 166.7, 6], [178.9, 88.6, 2], [305.6, 436.0, 6], [558.3, 794.5, 2]], "BEB_cross_section_Å²": {"8 eV": 0.0617, "10 eV": 0.346, "12 eV": 0.694, "15 eV": 1.73, "20 eV": 4.48, "30 eV": 8.49, "50 eV": 12.0, "70 eV": 12.9, "100 eV": 12.7, "200 eV": 10.3, "500 eV": 6.31, "1000 eV": 3.93}, "its_peak": {"eV": 78, "Å²": 12.9}, "BEB_rate_coefficient_for_Maxwellian_electrons_m³_per_s": {"kT = 2 eV": {"value": 4.6e-16, "with_the_methods'_highest_and_lowest_ionisation_energies": [4.6e-16, 4.8e-16]}, "kT = 3 eV": {"value": 2.9e-15, "with_the_methods'_highest_and_lowest_ionisation_energies": [2.9e-15, 3e-15]}, "kT = 5 eV": {"value": 1.7e-14, "with_the_methods'_highest_and_lowest_ionisation_energies": [1.7e-14, 1.7e-14]}, "kT = 10 eV": {"value": 8.7e-14, "with_the_methods'_highest_and_lowest_ionisation_energies": [8.7e-14, 8.7e-14]}}, "on_G₀W₀'s_levels": {"G₀W₀_levels_[binding_eV,kinetic_eV,electrons,make-up]": [[7.7, 33.5, 1, "34% Ga 4p, 29% Ga 4s"], [10.1, 54.7, 3, "62% O 2p"], [10.7, 48.3, 1, "43% O 2p, 26% C 2p"], [11.5, 39.8, 1, "44% C 2p"], [12.2, 40.7, 1, "46% C 2p"], [13.1, 34.6, 2, "46% C 2p, 34% H 1s"], [13.5, 32.2, 2, "54% C 2p, 29% H 1s"], [14.1, 27.6, 4, "58% C 2p, 36% H 1s"], [14.3, 36.6, 2, "57% C 2p, 20% O 2p"], [15.5, 35.2, 2, "50% C 2p, 22% O 2p"], [16.1, 36.6, 2, "42% C 2p, 27% O 2p"], [20.0, 45.4, 2, "31% C 2s, 30% H 1s"], [22.1, 48.9, 2, "48% C 2s, 36% H 1s"], [23.6, 66.4, 2, "46% C 2s, 25% H 1s"], [26.0, 342.0, 10, "96% Ga 3d"], [29.9, 74.9, 2, "62% O 2s"], [104.9, 165.6, 6, "100% Ga 3p", "DFT's"], [155.7, 87.9, 2, "99% Ga 3s", "DFT's"], [279.7, 435.5, 6, "99% C 1s", "DFT's"], [522.2, 793.9, 2, "100% O 1s", "DFT's"]], "BEB_cross_section_Å²": {"8 eV": 0.0401, "10 eV": 0.289, "12 eV": 0.851, "15 eV": 2.24, "20 eV": 5.38, "30 eV": 9.81, "50 eV": 13.5, "70 eV": 14.4, "100 eV": 14.1, "200 eV": 11.5, "500 eV": 7.02, "1000 eV": 4.37}, "its_peak": {"eV": 76, "Å²": 14.4}, "BEB_rate_coefficient_for_Maxwellian_electrons_m³_per_s": {"kT = 2 eV": 5.1e-16, "kT = 3 eV": 3.4e-15, "kT = 5 eV": 2e-14, "kT = 10 eV": 1e-13}, "agreement": "Its first level, at 7.66 eV, is 1% above ωB97M-V's vertical ionisation energy. Its peak is 12% above that on Hartree–Fock's levels, and its rate at kT = 3 eV is 17% above theirs."}, "in_ωB97M-V": {"dipole_moment_D": 0.95, "mean_polarisability_Å³": 12.1}, "atoms_in_ωB97X-D3(BJ)_Å": "Ga 0.000 0.000 0.000; C 1.850 -0.591 -0.443; H 1.855 -1.671 -0.658; H 2.530 -0.400 0.400; H 2.185 -0.034 -1.331; C -1.873 3.070 -0.429; C -1.961 1.743 -1.169; O -0.704 1.099 -1.241; H -2.845 3.590 -0.431; H -1.126 3.724 -0.906; H -1.570 2.912 0.619; H -2.310 1.914 -2.204; H -2.716 1.095 -0.682", "run_times": ["ωB97X-D3(BJ) relaxations of a neutral species, with its vibrations, and its single points in four functionals and with spin–orbit coupling, and its ions at that structure, its Hartree–Fock orbitals and its dipole in small fields, in PySCF (13 atoms): 832 s on 4 vCPUs (Intel Xeon).", "ωB97X-D3(BJ) single points of a neutral and its cation, with the neutral's Hartree–Fock orbitals and G0W0 levels, in PySCF (13 atoms): 164 s on 4 vCPUs (AMD EPYC)."]}